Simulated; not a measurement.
{"formula": "Ba2Sc2O5", "space_group": "C2/c", "property": "surface energy and band edges", "of": {"face": "(0 0 1)", "terminations": ["half a plane of O, with Sc at 0.63 Å beneath it as cut", "half a plane of O, with Ba at 0.77 Å beneath it as cut"]}, "method": {"name": "r²SCAN on a slab", "program": "dft"}, "notes": ["The cut leaves half of one plane on each side, and a face that ends in a whole plane can have very different values.", "The slab's two sides differ, so its energy and stress are their means, and any pair of numbers is in the order of the terminations.", "The slab is bare and stoichiometric. A learned potential (PET-OMat) chose its cut.", "The remaining notes are on the crystal's structure and ground state.", "The gap in r²SCAN is typically 20 to 30% too narrow, by our tests."], "caution": "Some of these results are doubtful; see the notes after them.", "structure": {"cell": {"a": 9.441, "b": 8.231, "c": 8.165, "beta": 91.52}, "sites": [["Ba", "8f", 0.2419, 0.4498, 0.3106], ["Sc", "8f", 0.0325, 0.2365, 0.0173], ["O", "4a", 0, 0, 0], ["O", "4c", 0.25, 0.25, 0], ["O", "4e", 0, 0.2841, 0.25], ["O", "8f", 0.1217, 0.3466, 0.5947]], "relaxed_in": "r²SCAN", "starting_structure": "a calculated one from the Materials Project", "slab": {"atoms": 108, "thickness_A": 24.5, "surface_cell": {"a": 6.26, "b": 12.53, "gamma": 82.2}}}, "values": {"mean_surface_energy_J_per_m2": null, "ionisation_energy_eV": null, "electron_affinity_eV": null}, "ground_state": {"method": "r²SCAN", "program": "dft", "energy_above_hull_meV_per_atom": 145, "magnetic_order": "none"}, "notes_on_the_results": {"notes": ["As cut, the slab has an electric field inside, from a polar cut or from charge that passes between its sides, and it wasn't relaxed. Another termination of this face needn't have one. Such a field tilts a slab's levels, and makes its energy depend on its thickness. So its figures are unreliable, and none is given as a value.", "The cut breaks 14.2 Ba–O (2.66 to 3.02 Å) and 3.9 Sc–O (1.93 to 1.97 Å) bonds per nm², besides 2.6 Ba–O (3.59 Å) contacts, for the two new faces together.", "The remaining notes are on the crystal's structure and ground state.", "Another structure of this formula, one from the Materials Project in space group Pbam, lies 127 meV per atom below the crystal."], "on_the_method": {"known_error": "None applies, since it gives no value."}}, "run_times": {"this_property": ["The learned potential PET-OMat, first guess at the structure, which DFT may not use (18 atoms): 8 s on 4 vCPUs (AMD EPYC).", "The learned potential PET-OMat, screening and relaxations of candidate slabs, 3 runs (at most 128 atoms): from 2.4 min (1 face) to 13 min (13 faces) on 16 vCPUs (AMD EPYC), summing to 20 min.", "r²SCAN single point, 16 runs: from 8 s (36 atoms, 3×3×3 k-mesh) to 8.1 min (108 atoms, 45 k-points, cell with vacuum) on 16 vCPUs, summing to 29 min.", "r²SCAN single point (18 atoms, 48 k-points): 16 s on 4 vCPUs (Intel Xeon).", "r²SCAN relaxation in a fixed cell, 6 runs (cell with vacuum): from 29 s (72 atoms, 4 k-points, 7 steps) to 2.2 min (108 atoms, 4 k-points, 27 steps) on 16 vCPUs, summing to 6.5 min.", "r²SCAN single point with band energies, 3 runs (108 atoms, cell with vacuum): from 89 s (9 k-points, bands at 14 k-points) to 1.7 min (6 k-points, bands at 14 k-points) on 16 vCPUs (AMD EPYC), summing to 4.8 min.", "r²SCAN single point with band energies, 2 runs (18 atoms, bands at 1 k-point): 8 s (18 k-points) and 9 s (30 k-points) on 4 vCPUs (Intel Xeon).", "HSE06 single point, 3 runs: from 24 s (18 atoms, 18 k-points) to 47 s (72 atoms, 2 k-points, cell with vacuum) on 16 vCPUs, summing to 1.8 min.", "Together these used 17 vCPU-hours.", "These runs were for 5 cuts of its faces together."]}}